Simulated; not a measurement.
{"formula": "Ca2NF", "space_group": "Fd-3m", "property": "point defect", "of": {"defect": "N vacancy"}, "method": {"name": "HSE06 supercell at one k-point, with the atoms held where r²SCAN left them after a search in PBEsol, and corrected for its size", "program": "VASP 6.6.1, with our DFT code for the band gap and the permittivities, and pydefect 0.10.1 for the correction", "known_error": "Seven anion vacancies' levels were 0.5 eV from measured ones on average."}, "notes": ["Charges from +3 to +1 were calculated, in a supercell of 64 atoms whose images lie 9.9 Å apart. There, at one mean-value k-point, away from Γ, VASP relaxed five defect structures with PBEsol, and then, with r²SCAN, the best at each charge that the defect held. A relaxation stops, often at its first step in the second functional, once it is predicted to gain under 4 meV more in the first or 8 meV in the second, and that gain is counted. One that runs out of steps may have up to 50 meV left. The size correction (after Kumagai and Oba) uses a static permittivity of 17.0.", "The remaining notes are on the crystal's structure and ground state.", "The gap in r²SCAN is typically 20 to 30% too narrow, by our tests."], "caution": "Some of these results are doubtful; see the notes after them.", "values": {"host_band_gap_eV": 3.0, "stable_charges": null, "transition_levels": [{"charges": "+3/+2", "above_valence_band_eV": 0.1, "below_conduction_band_eV": 2.89}, {"charges": "+2/+1", "above_valence_band_eV": null, "below_conduction_band_eV": null}, {"charges": "+1/0", "above_valence_band_eV": null, "below_conduction_band_eV": null}]}, "structure": {"origin_choice": 2, "cell": {"a": 9.93}, "sites": [["Ca", "32e", 0.2396, 0.2396, 0.2396], ["N", "16c", 0, 0, 0], ["F", "16d", 0.5, 0.5, 0.5]], "relaxed_in": "r²SCAN", "starting_structure": "a calculated one from the Open Quantum Materials Database"}, "ground_state": {"method": "r²SCAN", "program": "our DFT code", "energy_above_hull_meV_per_atom": 0, "magnetic_order": "none"}, "notes_on_the_results": {"notes": ["VASP then ran HSE06 on three of the defect's structures and on the perfect cell, with the atoms held. Those are the states that were stable in r²SCAN or might become so, and the hybrid hasn't tested any other charge. The valence-band top is the perfect cell's highest level, moved by r²SCAN's step from its k-point to the true top, and the gap of 3.0 eV is HSE06's by our DFT code.", "The study in r²SCAN has these doubts. A separate search, for the crystal's doping limits, found this defect lower, with a formation energy at the valence-band top of 3.15 eV at a charge of −1, 5.75 eV at −2 and 9.62 eV at −3. So which charges are stable isn't settled, nor is any level or energy that this undercuts. The hybrid ran only on its structures, so a level beside a charge of +1, 0, −1, −2 and −3 isn't settled here either.", "As the Fermi level rises through the gap, the defect's charge seems to go from +3 to +2, then +1, then 0. (+3/+2) lies 0.10 eV above the valence-band top and 2.89 eV below the conduction-band bottom. (+2/+1) isn't settled, and came out 1.33 eV above the valence-band top and 1.67 eV below the conduction-band bottom. (+1/0) isn't settled: at a charge of 0, its electron might trap itself in so polar a crystal, and no distortion that would trap it was calculated. It isn't known whether the defect can turn negative.", "Counting from the valence-band top, the study from r²SCAN's energies, in the same gap, has (+3/+2) at 0.16 eV; (+2/+1) at 1.41 eV; (+1/0) not settled.", "At a charge of +3, its 6 nearest Ca (at first 2.38 Å away) move about 0.25 Å outwards. At a charge of +2, with one unpaired electron and 71% of the atoms' spin on six Ca and two N, its 6 nearest Ca (at first 2.38 Å away) move about 0.15 Å outwards. At a charge of +1, its 6 nearest Ca (at first 2.38 Å away) move about 0.1 Å outwards.", "That near the valence-band top, and at so high a charge, (+3/+2) may not lie in the gap at all, given the error of the correction for the cell's size.", "In the study in r²SCAN, the last hole at a charge of +3 is bound hardly more deeply, if at all, than one that traps itself in the perfect crystal, which gains 0.51 eV with its self-interaction avoided. So it may belong or pass to the host, and that charge may not be stable. HSE06 often makes so wide a gap too narrow, by a few tenths of an eV or, in the widest, by over 2 eV, so levels may lie further from one edge or both than is given, and one just inside the true gap may be missed.", "Another form of this crystal is 4 meV per atom lower, so this one may be unstable to a distortion that this supercell can't hold."]}, "run_times": {"this_property": ["Our DFT code, r²SCAN single point (16 atoms, 4×4×4 k-mesh): 9 s on 4 vCPUs (AMD EPYC).", "Our DFT code, HSE06 single point (16 atoms, 4×4×4 k-mesh): 20 s on 16 vCPUs (AMD EPYC).", "Our DFT code, r²SCAN single point with band energies (16 atoms, 4×4×4 k-mesh, bands at 4 k-points): 9 s on 4 vCPUs (AMD EPYC).", "Our DFT code, r²SCAN DFPT Γ-point phonons, permittivity and Born charges with their ground state (16 atoms, 4×4×4 k-mesh, further k-points of its own for the field's response): 19 s on 16 vCPUs (AMD EPYC).", "pydefect, finite-size charge corrections, 11 runs: 2 to 3 s each on 4 vCPUs, summing to 25 s.", "Its runs, timed or not, include those on the perfect crystal, and the semilocal search for the defect's structures."]}}